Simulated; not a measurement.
{"formula": "GaBO3", "space_group": "R-3c", "property": "the band gap in LAK, TASK, mTASK or HLE17, semilocal stand-ins for a hybrid", "method": {"name": "a meta-GGA made for gaps, starting from the crystal as relaxed in r²SCAN", "program": "VASP 6.6.1", "settings": {"functional": "HLE17"}, "run_in": "HLE17", "in_general": "Each meta-GGA is self-consistent on the ground state's structure and magnetic order, without spin–orbit coupling. Against measured gaps, our mean signed errors for s–p semiconductors and for insulators over 4.5 eV were: TASK +0.1 and −0.5 eV, mTASK +0.4 and +0.5, LAK −0.2 and −2.4, HLE17 −0.3 and −1.7, and r²SCAN −0.6 and −2.5. All were low for oxides with empty d shells, and TASK averaged −0.7 in oxides and fluorides. VASP gives the levels, and our own scripts find the band edges. Any check in GPAW calls Libxc through a wrapper of our own for LAK and HLE17, and makes some of its PAW files afresh.", "caveats": ["HLE17's authors scaled its exchange and correlation empirically, partly to match semiconductors' measured band gaps, and this crystal may have been among those used."]}, "values": {"band_gap_in_HLE17_in_eV": 4.9, "excess_of_the_least_direct_gap_over_the_band_gap_in_HLE17_in_eV": 0}, "structure": {"cell": {"a": 4.572, "c": 14.198}, "sites": [["Ga", "6b", 0, 0, 0], ["B", "6a", 0, 0, 0.25], ["O", "18e", 0.301, 0, 0.25]], "relaxed_in": "r²SCAN", "starting_structure": "a measured one from the Crystallography Open Database"}, "notes_on_the_results": {"notes": ["Band gap in HLE17, by VASP, on the structure that r²SCAN gave: 4.90 eV, direct, at Γ.", "Band gap in r²SCAN itself, by our DFT code in the ground state: 5.03 eV, direct, at Γ."]}, "run_times": {"this_calculation": ["VASP, HLE17 ground state and band-edge search (10 atoms, 100 k-points): 1.9 min on 16 vCPUs (AMD EPYC)."]}}